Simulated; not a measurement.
{"formula": "Zr2Rh4Pt2B", "space_group": "I4/mmm", "property": "plasma frequency and Fermi velocity", "method": {"name": "r²SCAN", "program": "The DFT code and BoltzTraP2 26.3.1", "known_error": "In our tests on 28 metals, its plasma frequencies missed the measured ones by 13% in the median and were mostly too high, most of all in the magnets Fe and FeSn, at 1.7 and 2.6 times the measured."}, "notes": ["BoltzTraP2 interpolated the bands from 936 irreducible k-points. The sums over the Fermi surface are at 300 K, without spin–orbit coupling. The plasma frequency is Drude's, unscreened. All electrons are taken to have one mean free path λ, which isn't calculated. Correlations that make electrons heavier are left out."], "values": {"plasma_frequency_eV": 3.24, "rms_fermi_velocity_1e5_m_per_s": 3.28, "resistivity_times_mean_free_path_1e-16_ohm_m2": 17.3, "lowest_plasma_frequency_eV": 3.19, "highest_plasma_frequency_eV": 3.27, "resistivity_times_mean_free_path_along_best_axis_1e-16_ohm_m2": 16.5, "resistivity_times_mean_free_path_along_worst_axis_1e-16_ohm_m2": 19.1}, "structure": {"cell": {"a": 5.749, "c": 7.987}, "sites": [["Zr", "4d", 0, 0.5, 0.25], ["Rh", "8h", 0.2549, 0.2549, 0], ["Pt", "4e", 0, 0, 0.26], ["B", "2a", 0, 0, 0]], "relaxed_in": "r²SCAN", "starting_structure": "a calculated one from the Alexandria database"}, "ground_state": {"method": "r²SCAN", "program": "dft", "energy_above_hull_meV_per_atom": 0, "magnetic_order": "none"}, "notes_on_the_results": {"notes": ["The plasma frequency is 3.27 eV in the ab plane and 3.19 along c, with a root mean square of 3.24. On their own k-mesh, these sums have 0.55 states per eV and atom at the Fermi level.", "The resistivity times λ is 16.5 × 10⁻¹⁶ Ω m² in the ab plane and 19.1 along c, with a harmonic mean of 17.3."]}, "run_times": {"this_property": ["r²SCAN single point with band energies, 2 runs (9 atoms, 7×7×7 k-mesh): 15 s (bands at 59 k-points) and 21 s (bands at 150 k-points) on 4 vCPUs (AMD EPYC).", "r²SCAN single point with band energies, 5 runs (9 atoms, 7×7×7 k-mesh): from 11 s (bands at 320 k-points) to 18 s (bands at 936 k-points) on 16 vCPUs (AMD EPYC), summing to 70 s.", "BoltzTraP2, band interpolation and Boltzmann transport, 4 runs (9 atoms, 9 bands): from 5 s (59 irreducible k-points) to 11 s (936 irreducible k-points) on 4 vCPUs (AMD EPYC), summing to 27 s.", "Together these used 23 vCPU-minutes."]}}